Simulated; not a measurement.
{"step": "MoO2* → MoO* + O*", "face": "Mo(110)", "about": "Part of a network of reactions for the thermal atomic layer deposition of Mo on itself. The slab was cut from the crystal at rev-vdW-DF2's lattice (a = 3.149 Å), and is 6.7 Å thick, with its lowest 50% of atoms held. In rev-vdW-DF2's tests of this slab with Cl, CO and an adatom, a finer k-mesh than the energies' moved an energy of adsorption by up to 0.03 eV (1.5%), a wider cell (where the site was the same) by 0.02 eV (0.8%), and more held layers by 0.02 eV (0.9%), where the percentages are of those energies' mean size. ", "method": "Plane-wave PAW DFT in our DFT code. rev-vdW-DF2 made the structures and vibrations, from starts that learned potentials proposed, and r²SCAN+rVV10, optB88-vdW and RPBE are single points on those structures. optB88-vdW is close kin to rev-vdW-DF2, so their agreement shows little, and RPBE has no dispersion, so it binds large fragments too weakly. A star marks what is adsorbed. Each fragment is alone in its cell on a clean face, where a film that grows is crowded and rough. Energies are electronic, with no zero-point energy unless they say so. The slab is Mo64, with its lowest 32 atoms held, in a cell of 1.12 nm² by 22.5 Å, with a dipole correction. Its k-mesh is 2×2 shifted for structures and 3×3 for energies, which are extrapolated from a Gaussian smearing of 0.2 eV. Each energy had a search for lower electronic states. rev-vdW-DF2's also tested for a magnet, and the other methods have spin only where it found one. Wavenumbers are with the slab held still, so by the reduced mass the stretch of a bond to one of its atoms is too low, by up to about half where that atom is much the lighter. Reactants and products are each at their lowest found, and apart, from runs that aren't among those timed here. Atoms count as bonded within 1.22 times the sum of their covalent radii plus 0.1 Å, and hollows of different stacking aren't told apart.", "search": "The learned potential PET-MAD began 18 scans and 40 guesses with the bonds half made, and refined the lowest, which it also tried at 24 other places. Another learned potential climbed from 32 copies of the lowest tops. DFT tried 2 of the lowest paths, and a lower one may exist. Moves between sites and conformers are taken to be faster than the step. One calculator jumped between all these structures, which is the likely cause of any warning on its trajectory's energy.", "known_errors": ["Against 15 barriers of small molecules on Ru, Rh, Ir and NiAl, derived from measurements (three are those of functionals that match molecular beams, one of them RPBE), the mean absolute error was 0.41 eV (46% of the mean size) in rev-vdW-DF2, 0.50 (55%) in r²SCAN+rVV10, 0.35 (39%) in optB88-vdW and 0.16 (18%) in RPBE. On average rev-vdW-DF2 put the 7 from the gas 0.56 eV (77%) too low, the 5 splittings on the surface 0.29 eV (31%) too low and the 3 recombinations 0.28 eV (22%) too high. In rev-vdW-DF2, 29 differences between them of over 0.2 eV (0.87 on average) were 58% off, and 86% had the right sign. So rev-vdW-DF2 missed our pass mark (0.2 eV and 25%, with differences under 50% off and 85% right in sign). RPBE met it. Trends between faces are barely tested. No measured case had a halogen, a precursor or a large ligand, or was on Mo or a silicide.", "In all 26 whole reactions that were checked against tabulated enthalpies (of metal halides, carbonyls and RuO₄), all four methods put the way from the gaseous precursor to the film too far uphill, by a mean 1.6 to 1.9 eV a molecule (47% to 57% of the mean size). Their spread doesn't show this error, and how it's shared among the steps is unknown.", "A random 162 steps were searched again on PET-MAD alone, about three times as hard and from another seed. In rev-vdW-DF2 its top was over 0.1 eV lower (about 14% of a typical barrier) in 24, and that much higher in 11. Only 10 of the lower ones were converged saddles that lead to the products, and those were at most 0.5 eV lower.", "As a test of the program alone, VASP made r²SCAN+rVV10 single points on the same structures for 1099 steps of smaller fragments without spin. Its barriers differed from our DFT code's by a mean 0.004 eV (0.6% of their mean size), and by at most 0.03."], "outcome": "The top is a saddle that was converged on DFT's forces, with a negative curvature along its mode. DFT relaxations from its two sides gave the structures before and after it. Those could stop at 0.05 eV/Å, so either may be a shelf and no true minimum. The Mo–O distance is already 2.85 Å in the minimum before this saddle, which is past what counts as a bond. ", "top_above_the_reactants_eV": {"optB88-vdW": 0.15, "RPBE": 0.07}, "reaction_energy_eV": {"rev-vdW-DF2": 0.02, "r²SCAN+rVV10": -0.01, "optB88-vdW": -0.01, "RPBE": -0.07, "range": "0.09 eV, of values near zero (0.03 eV without RPBE)", "signs": "too near zero to tell"}, "rates": {"about": "By transition-state theory, at kT/h over the highest in free energy of the top and the two sides, with no tunnelling, diffusion or count of equivalent paths. Where two fragments meet, a constant is per site, and is to be multiplied by both coverages. The adsorbate's atoms vibrate harmonically on a rigid slab, with imaginary modes and those under 50 cm⁻¹ raised to that, which understates the entropy of what is loosely bound.", "°C": [200, 300, 400], "forward": {"rev-vdW-DF2_zero_point_change_to_the_top_eV": 0.0, "rev-vdW-DF2_prefactor_over_the_top_at_300_°C_per_s": "3.5e+12", "log10_rate_constant_per_s": {"rev-vdW-DF2": [10.8, 11.1, 11.3], "r²SCAN+rVV10": [10.8, 11.1, 11.3], "optB88-vdW": [11.0, 11.3, 11.5], "RPBE": [11.8, 11.9, 12.0], "range": [1.0, 0.8, 0.7], "range_without_RPBE": [0.2, 0.2, 0.2]}}, "backward": {"rev-vdW-DF2_zero_point_change_to_the_top_eV": 0.0, "rev-vdW-DF2_prefactor_over_the_top_at_300_°C_per_s": "2.2e+12", "log10_rate_constant_per_s": {"rev-vdW-DF2": [10.7, 11.0, 11.2], "r²SCAN+rVV10": [10.5, 10.8, 11.0], "optB88-vdW": [10.7, 11.0, 11.2], "RPBE": [10.9, 11.1, 11.3], "range": [0.4, 0.3, 0.3], "range_without_RPBE": [0.2, 0.2, 0.2]}}}, "in_rev-vdW-DF2": {"apart": {"MoO2*": "Mo to 4 Mo; O to 3 Mo (×2)", "MoO*": "Mo to 4 Mo; O to 3 Mo", "O*": "O to 3 Mo"}, "along_the_path": {"before": {"eV_against_the_top_on_the_structures_mesh": -0.02, "parting_Mo1–O2_Å": 2.85, "bonded": "Mo to 4 Mo; O to 3 Mo; O to 2 Mo"}, "top": {"eV_against_the_top_on_the_structures_mesh": 0.0, "parting_Mo1–O2_Å": 3.15, "bonded": "Mo to 4 Mo; O to 3 Mo; O to 2 Mo"}, "after": {"eV_against_the_top_on_the_structures_mesh": -0.02, "parting_Mo1–O2_Å": 3.42, "bonded": "Mo to 4 Mo; O to 3 Mo (×2)"}}, "at_the_top": {"bonds_to_the_slab_Å": {"Mo1–Mo(s)": [2.38, 2.54, 2.69, 3.03], "O2–Mo(s)": [2.04, 2.06, 2.08], "O3–Mo(s)": [2.07, 2.11]}, "own_bonds_Å": {"Mo1–O3": 2.01}, "bader_charge_e": -1.8, "bader_charges_e": {"Mo1": 0.39, "O2": -1.09, "O3": -1.09}, "work_function_eV": {"clean": 4.84, "with_it": 4.45}, "d_band_centre_of_the_bonded_atoms_when_clean_eV": -0.21, "wavenumbers_cm-1": "59 117 220 311 313 355 387 467 485", "structure_Å": "Mo1 0.00 0.00 1.85; O2 3.08 -0.40 1.30; O3 -1.98 -0.23 1.53; Mo(s) -1.07 -1.39 0.02; Mo(s) -2.14 1.29 0.13; Mo(s) 1.61 -1.33 0.15; Mo(s) 0.62 1.35 -0.01; Mo(s) 4.41 -1.37 0.06; Mo(s) 3.36 1.23 0.11"}}, "doubts": ["Some of these results are doubtful; see the notes after them."], "notes_on_the_results": {"doubts": ["On a rigid slab the saddle has no imaginary mode, so its lowest one is left out of the rates."]}, "run_times": ["a search for a fragment's poses with the learned potential PET-MAD (67 atoms): 104 s on 16 vCPUs (AMD EPYC).", "a search for a step's saddles with the learned potential PET-MAD (67 atoms): 536 s on 16 vCPUs (AMD EPYC).", "rev-vdW-DF2 search for a saddle and its ends in our DFT code, with the learned potential PET-MAD choosing the steps, 4 runs (67 atoms): 176 to 816 s each on 16 vCPUs (AMD EPYC).", "rev-vdW-DF2 relaxation of a slab in our DFT code (64 atoms): 29 s on 16 vCPUs (AMD EPYC).", "rev-vdW-DF2 single point on a slab in our DFT code, with a search for lower electronic states, 3 runs (64 to 67 atoms): 19 to 242 s each on 16 vCPUs (AMD EPYC).", "r²SCAN+rVV10 single point on a slab in our DFT code, with a search for lower electronic states, 2 runs (64 to 67 atoms): 112 to 123 s each on 16 vCPUs (AMD EPYC).", "optB88-vdW single point on a slab in our DFT code, with a search for lower electronic states, 2 runs (64 to 67 atoms): 36 to 37 s each on 16 vCPUs (AMD EPYC).", "RPBE single point on a slab in our DFT code, with a search for lower electronic states, 2 runs (64 to 67 atoms): 28 to 32 s each on 16 vCPUs (AMD EPYC).", "searches for saddles and their ends with a learned potential, and not DFT (67 atoms): 12 s on one shared H100.", "rev-vdW-DF2 force constants of an adsorbate by finite differences in our DFT code (67 atoms): 187 s on 16 vCPUs (AMD EPYC)."]}